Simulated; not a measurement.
{"formula": "Ag3GeF6", "space_group": "Pnnm", "property": "relaxed structure and formation energy", "method": {"name": "r²SCAN", "program": "dft", "known_error": "On oxides and halides in our tests, it missed measured formation enthalpies by 0.07 eV per atom and volumes by 1% on average. Its competing phases and elements may have used any of our builds. Put on one zero, their energies agreed within 0.13 meV per atom in nine of ten, but about one magnetic run in fifty ended in another state."}, "notes": ["A learned potential took the relaxation's first steps, and DFT finished it. No distortion of lower symmetry was looked for, except any that an order of spins or orbitals brings, so the crystal may be unstable against one.", "The hull is built from a list of measured and predicted phases of these elements, in the same method. Most of those were relaxed by a learned potential and then loosely by DFT, which in a few left the potential's cell as it was.", "In our tests the cohesive energies of 22 transition metals missed by 0.4 eV per atom on average, and a compound carries its elements' errors in proportion.", "The states at the Fermi level are averaged over about 0.1 eV.", "A label such as Ag1 counts that element's sites, in the structure's order.", "The formation energy is relative to fcc Ag, diamond Ge and F₂ molecules.", "Our list of phases has no other structure of this formula, so none was compared."], "caution": "Some of these results are doubtful; see the notes after them.", "structure": {"cell": {"a": 5.006, "b": 6.998, "c": 7.82}, "sites": [["Ag", "2a", 0, 0, 0], ["Ag", "4f", 0, 0.5, 0.3207], ["Ge", "2b", 0, 0, 0.5], ["F", "4g", 0.2003, 0.3603, 0], ["F", "8h", 0.1378, 0.154, 0.3343]], "relaxed_in": "r²SCAN", "before_relaxation": {"source": "a calculated one from the Alexandria database", "space_group": "Pnnm", "cell": {"a": 5.105, "b": 7.054, "c": 8.181}, "sites": [["Ag", "2a", 0, 0, 0], ["Ag", "4f", 0, 0.5, 0.3251], ["Ge", "2b", 0, 0, 0.5], ["F", "4g", 0.2104, 0.3497, 0], ["F", "8h", 0.1479, 0.1509, 0.3384]]}}, "values": {"formation_energy_eV_per_atom": -1.752, "energy_above_hull_meV_per_atom": 97, "cohesive_energy_eV_per_atom": 3.53, "band_gap_eV": 0.0, "states_at_fermi_level_per_eV_per_atom": 0.2, "unenhanced_sommerfeld_coefficient_mJ_per_K2_per_mol_of_atoms": 0.47, "density_g_per_cm3": 6.18, "volume_Å3_per_atom": 13.7, "magnetic_order": "none", "dimensions_of_bonding": 3, "is_polar": false, "nearest_neighbours_Å": {"Ge–F": 1.79, "Ag–F": 2.43}, "neighbours": {"Ag1": "6 F (2 at 2.71 and 4 at 2.91 Å) and 4 Ag at 2.87 Å [4 more F at 3.29 Å]", "Ag2": "6 F (2 at 2.43, 2 at 2.52 and 2 at 2.87 Å) and 3 Ag (1 at 2.80 and 2 at 2.87 Å) [2 more F at 3.25 Å]", "Ge": "6 F (2 at 1.79 and 4 at 1.82 Å) [GeF₆ octahedron]", "F1": "1 Ge at 1.79 Å and 3 Ag (1 at 2.71 and 2 at 2.87 Å)", "F2": "1 Ge at 1.82 Å and 3 Ag (1 at 2.43, 1 at 2.52 and 1 at 2.91 Å)"}, "shortest_distances_of_other_pairs_Å": {"Ag–Ge": 3.54}, "lowest_mixture_of_other_formulas": [{"formula": "Ag2GeF6", "space_group": "P2_1/c", "share_of_atoms": 0.9, "formation_energy_eV_per_atom": -2.054, "structure_is_from": "Alexandria"}, {"formula": "Ag", "share_of_atoms": 0.1}], "energy_above_that_mixture_meV_per_atom": 97}, "notes_on_the_results": {"notes": ["Through its 6 F, Ag1 shares edges with 4 Ag and 2 Ge, and corners with 4 Ag (Ag–F–Ag 64°) and 2 Ge. Through its 6 F, Ag2 shares edges with 3 Ag and 2 Ge, and corners with 6 Ag (Ag–F–Ag 64 to 127°) and 2 Ge. Through its 6 F, Ge shares edges with 6 Ag, and corners with 6 Ag.", "No lower state came from starting with parallel or opposed spins.", "Its electrons could fill whole bands, but these overlap the next by at least 1.17 eV.", "In our runs, under 1% of the halogen-rich crystals that began from a measured structure were metals without moments. So the real crystal may distort, split its valences or take moments, and have a gap, though HSE06 seldom opened one in such a metal's own structure."]}, "run_times": {"relaxation_and_ground_state": ["The learned potential PET-MAD, first guess at the structure, which DFT may not use (20 atoms): 14 s on 4 vCPUs (AMD EPYC).", "r²SCAN single point, 2 runs (20 atoms): 17 s (120 k-points, light settings) and 26 s (54 k-points, spin-polarised) on 4 vCPUs (AMD EPYC).", "r²SCAN single point, 8 runs (20 atoms, 120 k-points, spin-polarised, light settings): 13 to 22 s each on 16 vCPUs (AMD EPYC), summing to 2.2 min.", "r²SCAN relaxation, 2 runs (20 atoms): 20 s (320 k-points, 2 steps) and 23 s (144 k-points, 8 steps) on 16 vCPUs (AMD EPYC).", "r²SCAN single point with band energies (20 atoms, 180 k-points, bands at 170 k-points): 22 s on 16 vCPUs (AMD EPYC).", "Together these used 56 vCPU-minutes."]}}